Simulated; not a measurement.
{"formula": "C11H15NO5", "space_group": "P-1", "property": "electric field gradients and quadrupole couplings", "method": {"name": "r²SCAN+rVV10", "program": "dft", "known_error": "In our tests on 74 crystals, 83 quadrupole couplings of various elements lay typically 10% from the measured ones, and within 25% four times in five, though small ones can be far off."}, "notes": ["The gradients are for atoms at rest. Vzz is the tensor's principal value of largest size. A coupling is the size of eQVzz/h, for the isotope's tabulated quadrupole moment Q (Stone, IAEA, INDC(NDS)-0833, 2021). A site's number counts its element's sites in the structure's order.", "Our tests had no ²H, and no ¹⁴N in a molecule. Where water or a CH₃, NH₃ or NH₄ group turns, a measured coupling is an average, and can be far smaller.", "The remaining notes are on the crystal's structure and ground state.", "In a crystal of molecules, the gap in r²SCAN+rVV10 was typically 35 to 45% narrower than by G₀W₀ in our tests."], "caution": "Some of these results are doubtful; see the notes after them.", "values": {"sites": {"C1": {"Vzz_1e21_V_per_m2": 1.99, "asymmetry": 0.81}, "C2": {"Vzz_1e21_V_per_m2": 0.65, "asymmetry": 0.26}, "C3": {"Vzz_1e21_V_per_m2": -2.95, "asymmetry": 0.96}, "C4": {"Vzz_1e21_V_per_m2": -3.59, "asymmetry": 0.28}, "C5": {"Vzz_1e21_V_per_m2": -3.57, "asymmetry": 0.9}, "C6": {"Vzz_1e21_V_per_m2": 5.16, "asymmetry": 0.02}, "C7": {"Vzz_1e21_V_per_m2": 0.78, "asymmetry": 0.37}, "C8": {"Vzz_1e21_V_per_m2": -1.96, "asymmetry": 0.99}, "C9": {"Vzz_1e21_V_per_m2": -2.71, "asymmetry": 0.42}, "C10": {"Vzz_1e21_V_per_m2": 0.72, "asymmetry": 0.61}, "C11": {"Vzz_1e21_V_per_m2": 5.12, "asymmetry": 0.11}, "H1": {"Vzz_1e21_V_per_m2": 2.79, "asymmetry": 0.03, "isotope": "2H", "quadrupole_coupling_size_MHz": 0.193, "highest_NQR_line_MHz": 0.146}, "H2": {"Vzz_1e21_V_per_m2": 2.81, "asymmetry": 0.03, "isotope": "2H", "quadrupole_coupling_size_MHz": 0.194, "highest_NQR_line_MHz": 0.147}, "H3": {"Vzz_1e21_V_per_m2": 2.76, "asymmetry": 0.04, "isotope": "2H", "quadrupole_coupling_size_MHz": 0.191, "highest_NQR_line_MHz": 0.145}, "H4": {"Vzz_1e21_V_per_m2": 2.71, "asymmetry": 0.03, "isotope": "2H", "quadrupole_coupling_size_MHz": 0.188, "highest_NQR_line_MHz": 0.142}, "H5": {"Vzz_1e21_V_per_m2": 2.83, "asymmetry": 0.12, "isotope": "2H", "quadrupole_coupling_size_MHz": 0.196, "highest_NQR_line_MHz": 0.153}, "H6": {"Vzz_1e21_V_per_m2": 2.77, "asymmetry": 0.03, "isotope": "2H", "quadrupole_coupling_size_MHz": 0.192, "highest_NQR_line_MHz": 0.145}, "H7": {"Vzz_1e21_V_per_m2": 2.82, "asymmetry": 0.03, "isotope": "2H", "quadrupole_coupling_size_MHz": 0.195, "highest_NQR_line_MHz": 0.148}, "H8": {"Vzz_1e21_V_per_m2": 2.82, "asymmetry": 0.11, "isotope": "2H", "quadrupole_coupling_size_MHz": 0.195, "highest_NQR_line_MHz": 0.151}, "H9": {"Vzz_1e21_V_per_m2": 2.84, "asymmetry": 0.03, "isotope": "2H", "quadrupole_coupling_size_MHz": 0.196, "highest_NQR_line_MHz": 0.149}, "H10": {"Vzz_1e21_V_per_m2": 2.79, "asymmetry": 0.11, "isotope": "2H", "quadrupole_coupling_size_MHz": 0.193, "highest_NQR_line_MHz": 0.15}, "H11": {"Vzz_1e21_V_per_m2": 2.69, "asymmetry": 0.09, "isotope": "2H", "quadrupole_coupling_size_MHz": 0.186, "highest_NQR_line_MHz": 0.144}, "H12": {"Vzz_1e21_V_per_m2": 2.84, "asymmetry": 0.03, "isotope": "2H", "quadrupole_coupling_size_MHz": 0.196, "highest_NQR_line_MHz": 0.149}, "H13": {"Vzz_1e21_V_per_m2": 2.66, "asymmetry": 0.1, "isotope": "2H", "quadrupole_coupling_size_MHz": 0.184, "highest_NQR_line_MHz": 0.142}, "H14": {"Vzz_1e21_V_per_m2": 2.89, "asymmetry": 0.09, "isotope": "2H", "quadrupole_coupling_size_MHz": 0.2, "highest_NQR_line_MHz": 0.154}, "H15": {"Vzz_1e21_V_per_m2": 2.81, "asymmetry": 0.02, "isotope": "2H", "quadrupole_coupling_size_MHz": 0.194, "highest_NQR_line_MHz": 0.146}, "O1": {"Vzz_1e21_V_per_m2": -14.1, "asymmetry": 0.1, "isotope": "17O", "quadrupole_coupling_size_MHz": 8.7, "highest_NQR_line_MHz": 2.6}, "O2": {"Vzz_1e21_V_per_m2": 16.4, "asymmetry": 0.63, "isotope": "17O", "quadrupole_coupling_size_MHz": 10.1, "highest_NQR_line_MHz": 2.85}, "O3": {"Vzz_1e21_V_per_m2": 16.4, "asymmetry": 0.58, "isotope": "17O", "quadrupole_coupling_size_MHz": 10.2, "highest_NQR_line_MHz": 2.88}, "O4": {"Vzz_1e21_V_per_m2": 15.6, "asymmetry": 0.43, "isotope": "17O", "quadrupole_coupling_size_MHz": 9.68, "highest_NQR_line_MHz": 2.81}, "O5": {"Vzz_1e21_V_per_m2": -13.2, "asymmetry": 0.46, "isotope": "17O", "quadrupole_coupling_size_MHz": 8.15, "highest_NQR_line_MHz": 2.35}, "N": {"Vzz_1e21_V_per_m2": -10.1, "asymmetry": 0.08, "Vzz_axis": "at 86° to its shortest bond (to C)", "isotope": "14N", "quadrupole_coupling_size_MHz": 5.01, "highest_NQR_line_MHz": 3.86}}}, "structure": {"cell": {"a": 6.116, "b": 7.098, "c": 13.371, "alpha": 77.8, "beta": 77.42, "gamma": 82.24}, "sites": [["C", "2i", 0.0485, 0.1726, 0.0909], ["C", "2i", 0.0455, 0.2784, 0.4088], ["C", "2i", 0.1397, 0.0283, 0.172], ["C", "2i", 0.1626, 0.2064, 0.9922], ["C", "2i", 0.1597, 0.6521, 0.0687], ["C", "2i", 0.1778, 0.674, 0.627], ["C", "2i", 0.2775, 0.4707, 0.6142], ["C", "2i", 0.2672, 0.6704, 0.7968], ["C", "2i", 0.2823, 0.6837, 0.9729], ["C", "2i", 0.3371, 0.8276, 0.5731], ["C", "2i", 0.4675, 0.8837, 0.2317], ["H", "2i", 0.019, 0.2788, 0.4922], ["H", "2i", 0.1194, 0.1351, 0.3952], ["H", "2i", 0.1631, 0.3843, 0.3662], ["H", "2i", 0.169, 0.3636, 0.664], ["H", "2i", 0.2262, 0.5999, 0.1391], ["H", "2i", 0.2602, 0.9696, 0.5879], ["H", "2i", 0.2912, 0.4576, 0.5331], ["H", "2i", 0.3316, 0.142, 0.9684], ["H", "2i", 0.3715, 0.8311, 0.4892], ["H", "2i", 0.3845, 0.9042, 0.31], ["H", "2i", 0.3573, 0.0868, 0.7837], ["H", "2i", 0.4444, 0.4414, 0.6331], ["H", "2i", 0.4542, 0.7364, 0.2233], ["H", "2i", 0.4636, 0.6618, 0.9565], ["H", "2i", 0.4963, 0.7962, 0.5998], ["O", "2i", 0.0265, 0.9277, 0.2441], ["O", "2i", 0.0738, 0.3141, 0.9114], ["O", "2i", 0.1124, 0.6844, 0.739], ["O", "2i", 0.3645, 0.0216, 0.1558], ["O", "2i", 0.4617, 0.6007, 0.779], ["N", "2i", 0.1773, 0.7465, 0.8858]], "relaxed_in": "r²SCAN+rVV10", "starting_structure": "a measured one from the Crystallography Open Database"}, "ground_state": {"method": "r²SCAN+rVV10", "program": "dft", "energy_above_hull_meV_per_atom": 234, "magnetic_order": "none"}, "notes_on_the_results": {"notes": ["By Löwdin's projections, N's p orbital along the axis of Vzz holds 1.62 electrons, and the two across it 1.17 each on average. These counts move charge from anions to cations, so they compare only between sites with like neighbours, and to about 0.03 electron. In our tests such counts followed large changes of a gradient, but not always those of about 10%.", "Where the asymmetry is near 1, Vzz's sign and axis say little.", "The remaining notes are on the crystal's structure and ground state.", "Its volume ends 5% smaller than in the measured structure from which it began. The calculation leaves out thermal and zero-point expansion."]}, "run_times": {"this_property": ["r²SCAN+rVV10 single point with electric field gradients (64 atoms, 90 k-points): 28 s on 16 vCPUs (Intel Xeon).", "r²SCAN+rVV10 single point (64 atoms, 90 k-points): 60 s on 16 vCPUs (Intel Xeon).", "Together these used 23 vCPU-minutes."]}}